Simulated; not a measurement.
{"formula": "YGe3", "space_group": "Cmcm", "property": "shifts of the vibrations at Γ with pressure", "method": {"name": "harmonic modes at Γ, from force constants by perturbation theory in r²SCAN, in cells with 2% less and more volume, with the shape and atoms relaxed", "program": "The DFT code, with our own scripts for the modes and their slopes", "known_error": "In our only test on a metal, Sb, the slope was nearly twice the measured one, while in 14 insulators without moments, half of 62 measured slopes, all under 10 cm⁻¹ per GPa, were met within 0.4."}, "notes": ["A Grüneisen parameter is −d ln ν/d ln V, and a slope is that times the frequency over the bulk modulus, both at zero pressure and 0 K.", "In our tests, two codes' Grüneisen parameters differed by up to 0.15 for lines above 170 cm⁻¹, and mostly by up to 0.4 for those from 90 to 150, and none under 90 was compared. For a line near 90 cm⁻¹ that pressure softens fast, they were −5.9 and −4.4.", "The k-points can move a metal's low modes far: in our tests a denser mesh raised one by half in one metal, and made a large imaginary one real in another."], "caution": "Some of these results are doubtful; see the notes after them.", "structure": {"cell": {"a": 4.017, "b": 21.13, "c": 3.896}, "sites": [["Y", "4c", 0, 0.0838, 0.25], ["Ge", "4c", 0, 0.4622, 0.25], ["Ge", "4c", 0, 0.6904, 0.25], ["Ge", "4c", 0, 0.8074, 0.25]], "relaxed_in": "r²SCAN", "starting_structure": "a calculated one from the Materials Project"}, "values": {"highest_mode_slope_cm-1_per_GPa": 3.5, "highest_mode_gruneisen_parameter": 1.1, "least_gruneisen_parameter_of_modes_from_50_cm-1": 0.86, "modes": [{"frequency_cm-1": 56, "symmetry": "B1g", "allowed_in": "Raman", "gruneisen_parameter": 8.4, "slope_cm-1_per_GPa": 5.9, "kinetic_energy_and_motion": "Ge 100%; stretches Ge–Ge"}, {"frequency_cm-1": 62, "symmetry": "B3u", "allowed_in": "infrared", "gruneisen_parameter": 4.0, "slope_cm-1_per_GPa": 3.1, "kinetic_energy_and_motion": "Ge 86%"}, {"frequency_cm-1": 65, "symmetry": "B3g", "allowed_in": "Raman", "gruneisen_parameter": 1.0, "slope_cm-1_per_GPa": 0.8, "kinetic_energy_and_motion": "Ge 98%"}, {"frequency_cm-1": 65, "symmetry": "B1u", "allowed_in": "infrared", "gruneisen_parameter": 2.9, "slope_cm-1_per_GPa": 2.4, "kinetic_energy_and_motion": "Ge 85%, Y 15%"}, {"frequency_cm-1": 84, "symmetry": "B1g", "allowed_in": "Raman", "gruneisen_parameter": 3.8, "slope_cm-1_per_GPa": 4.0, "kinetic_energy_and_motion": "Ge 73%, Y 27%"}, {"frequency_cm-1": 108, "symmetry": "B1g", "allowed_in": "Raman", "gruneisen_parameter": 2.5, "slope_cm-1_per_GPa": 3.3, "kinetic_energy_and_motion": "Ge 81%, Y 19%"}, {"frequency_cm-1": 108, "symmetry": "B2u", "allowed_in": "infrared", "gruneisen_parameter": 1.3, "slope_cm-1_per_GPa": 1.8, "kinetic_energy_and_motion": "Ge 99%"}, {"frequency_cm-1": 109, "symmetry": "B3g", "allowed_in": "Raman", "gruneisen_parameter": 2.9, "slope_cm-1_per_GPa": 3.9, "kinetic_energy_and_motion": "Ge 66%, Y 34%; stretches Ge–Ge"}, {"frequency_cm-1": 111, "symmetry": "B3u", "allowed_in": "infrared", "gruneisen_parameter": 3.3, "slope_cm-1_per_GPa": 4.5, "kinetic_energy_and_motion": "Ge 97%; stretches Ge–Ge"}, {"frequency_cm-1": 116, "symmetry": "B1u", "allowed_in": "infrared", "gruneisen_parameter": 2.8, "slope_cm-1_per_GPa": 4.0, "kinetic_energy_and_motion": "Ge 99%; stretches Ge–Ge"}, {"frequency_cm-1": 117, "symmetry": "Ag", "allowed_in": "Raman", "gruneisen_parameter": 1.3, "slope_cm-1_per_GPa": 1.8, "kinetic_energy_and_motion": "Ge 100%"}, {"frequency_cm-1": 142, "symmetry": "B3g", "allowed_in": "Raman", "gruneisen_parameter": 2.1, "slope_cm-1_per_GPa": 3.8, "kinetic_energy_and_motion": "Y 54%, Ge 46%"}, {"frequency_cm-1": 144, "symmetry": "Ag", "allowed_in": "Raman", "gruneisen_parameter": 2.0, "slope_cm-1_per_GPa": 3.6, "kinetic_energy_and_motion": "Y 91%"}, {"frequency_cm-1": 166, "symmetry": "B2u", "allowed_in": "infrared", "gruneisen_parameter": 2.0, "slope_cm-1_per_GPa": 4.1, "kinetic_energy_and_motion": "Y 70%, Ge 30%"}, {"frequency_cm-1": 184, "symmetry": "B1u", "allowed_in": "infrared", "gruneisen_parameter": 2.1, "slope_cm-1_per_GPa": 4.8, "kinetic_energy_and_motion": "Y 55%, Ge 45%"}, {"frequency_cm-1": 186, "symmetry": "B1g", "allowed_in": "Raman", "gruneisen_parameter": 1.79, "slope_cm-1_per_GPa": 4.1, "kinetic_energy_and_motion": "Y 54%, Ge 46%"}, {"frequency_cm-1": 198, "symmetry": "B3u", "allowed_in": "infrared", "gruneisen_parameter": 2.06, "slope_cm-1_per_GPa": 5.1, "kinetic_energy_and_motion": "Y 54%, Ge 46%"}, {"frequency_cm-1": 210, "symmetry": "Ag", "allowed_in": "Raman", "gruneisen_parameter": 0.95, "slope_cm-1_per_GPa": 2.5, "kinetic_energy_and_motion": "Ge 99%; stretches Ge–Ge"}, {"frequency_cm-1": 237, "symmetry": "B2u", "allowed_in": "infrared", "gruneisen_parameter": 0.86, "slope_cm-1_per_GPa": 2.5, "kinetic_energy_and_motion": "Ge 100%; stretches Ge–Ge"}, {"frequency_cm-1": 244, "symmetry": "B3g", "allowed_in": "Raman", "gruneisen_parameter": 1.47, "slope_cm-1_per_GPa": 4.5, "kinetic_energy_and_motion": "Ge 90%; stretches Ge–Ge"}, {"frequency_cm-1": 257, "symmetry": "Ag", "allowed_in": "Raman", "gruneisen_parameter": 1.1, "slope_cm-1_per_GPa": 3.5, "kinetic_energy_and_motion": "Ge 92%; stretches Ge–Ge"}], "bulk_modulus_GPa": 80, "percent_change_of_axes_for_1_percent_of_volume": {"a": 0.37, "b": 0.34, "c": 0.29}}, "ground_state": {"method": "r²SCAN", "program": "dft", "energy_above_hull_meV_per_atom": 43, "magnetic_order": "none"}, "notes_on_the_results": {"notes": ["If it's really a metal, free electrons largely hide the infrared lines.", "A separate calculation of its harmonic spectrum, by frozen waves, found no imaginary mode at its own wavevectors."]}, "run_times": {"this_property": ["r²SCAN relaxation in a fixed cell, 6 runs (8 atoms, 528 k-points): from 7 s (2 steps) to 22 s (3 steps) on 16 vCPUs (AMD EPYC), summing to 79 s.", "r²SCAN DFPT Γ-point phonons with their ground state, 3 runs (8 atoms, 528 k-points): 13 min each on 16 vCPUs (AMD EPYC), summing to 38 min.", "Together these used 10 vCPU-hours."]}}